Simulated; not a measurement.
{"material": "amorphous Dy₀.₈Mg₀.₂O₁.₄ on GaN", "family": "amorphous insulators on GaN and silicon carbide", "design": {"channel": "GaN", "host": "Dy", "guest": "Mg", "share": 0.2, "nitrogen": 0}, "what": "one periodic stack of amorphous Dy₀.₈Mg₀.₂O₁.₄ and GaN(0001), with two interfaces", "formula": "Dy36Ga120Mg9H18N120O72", "method": "Quenched from the melt with the learned potential PET-MAD, and partly relaxed in r²SCAN (our DFT code) with the channel's inner planes held. The barriers use this stack's line-up, HSE06 edges for the channel, and dielectric-dependent PBE0 edges for the vibrating glass. The channel is two mirrored halves, whose backs are capped with hydrogen and face each other across a gap.", "check_against_measurements": {"summary": "Barriers for holes were compared with 18 photoemission values from three groups, mostly of simple oxides on GaN. A change of insulator within one group's values was 0.63 eV off, against 1.03 eV for predicting no change, but among the metal oxides alone it was hardly better than predicting no change. Barriers for electrons failed the same check (1.6 eV off, no better than no change), and oxynitrides, the interface's own dipole and the other properties are unchecked.", "properties": {"barrier for holes": {"bar": "missed, with an error in a change of 0.63 eV, where 0.5 was allowed and predicting no change gives 1.03", "least_change_taken_as_resolved": "0.65 eV"}}, "failed": {"barrier for electrons": "an error in a change of 1.63 eV, against a bar of 0.50 and 1.60 for predicting no change"}}, "caveats": ["The learned potential treated Dy as Y. DFT has Dy with its 4f shell in the core, so the edges leave out any 4f levels.", "The hybrid's gaps of these glasses can miss those of real films by about 2 eV either way. Silica's is 9.9 eV against a measured 8.9 (Afanas'ev and Stesmans, 2000), and MgO's barriers on GaN are 2.3 eV for holes and 0.1 for electrons, against a measured 1.2 and 2.8 (Supardan and colleagues, 2019)."], "caution": "Some of these results are doubtful; see the notes after them.", "quench_ps": 13.8, "barriers_ev": {"electrons": 0.607, "holes": 1.663}, "r2scan_gap_at_one_k_point_ev": 2.368, "largest_force_left_ev_angstrom": 0.101, "structure_from_learned_potential": {"lattice_angstrom": [[9.567, 5.524, 0.0], [-9.567, 5.524, 0.0], [0.0, 0.0, 48.225]], "sites_fractional": [["Ga", 0.9944, 0.4941, 0.5841], ["Ga", 0.1585, 0.8227, 0.5802], ["Ga", 0.9985, 0.9979, 0.5811], ["Ga", 0.1645, 0.3326, 0.5803], ["Ga", 0.3308, 0.6632, 0.5821], ["Ga", 0.3304, 0.1654, 0.5793], ["Ga", 0.5002, 0.4989, 0.5792], ["Ga", 0.6693, 0.836, 0.5817], ["Ga", 0.4973, 0.998, 0.5815], ["Ga", 0.6601, 0.3307, 0.585], ["Ga", 0.831, 0.6655, 0.5845], ["Ga", 0.8328, 0.1671, 0.5841], ["N", 0.1617, 0.6573, 0.5685], ["N", 0.3281, 0.9948, 0.5686], ["N", 0.1641, 0.165, 0.5675], ["N", 0.3324, 0.4986, 0.5676], ["N", 0.4988, 0.8313, 0.569], ["N", 0.499, 0.33, 0.5678], ["N", 0.669, 0.6694, 0.5685], ["N", 0.8331, 0.0026, 0.5688], ["N", 0.6645, 0.1666, 0.5697], ["N", 0.829, 0.4972, 0.5706], ["N", 0.9955, 0.8295, 0.5682], ["N", 0.9956, 0.3316, 0.5688], ["Ga", 0.1657, 0.6643, 0.5281], ["Ga", 0.3328, 0.999, 0.5279], ["Ga", 0.166, 0.1665, 0.5274], ["Ga", 0.3332, 0.5001, 0.5276], ["Ga", 0.5, 0.8329, 0.5283], ["Ga", 0.5009, 0.3328, 0.5276], ["Ga", 0.6683, 0.6678, 0.5281], ["Ga", 0.8333, 0.0011, 0.5283], ["Ga", 0.667, 0.1675, 0.5289], ["Ga", 0.8327, 0.4996, 0.5294], ["Ga", 0.9987, 0.8325, 0.528], ["Ga", 0.9987, 0.3332, 0.5284], ["N", 0.0, 0.5, 0.5147], ["N", 0.1667, 0.8333, 0.5147], ["N", 0.0, 0.0, 0.5147], ["N", 0.1667, 0.3333, 0.5147], ["N", 0.3333, 0.6667, 0.5147], ["N", 0.3333, 0.1667, 0.5147], ["N", 0.5, 0.5, 0.5147], ["N", 0.6667, 0.8333, 0.5147], ["N", 0.5, 0.0, 0.5147], ["N", 0.6667, 0.3333, 0.5147], ["N", 0.8333, 0.6667, 0.5147], ["N", 0.8333, 0.1667, 0.5147], ["Ga", 0.0, 0.5, 0.4741], ["Ga", 0.1667, 0.8333, 0.4741], ["Ga", 0.0, 0.0, 0.4741], ["Ga", 0.1667, 0.3333, 0.4741], ["Ga", 0.3333, 0.6667, 0.4741], ["Ga", 0.3333, 0.1667, 0.4741], ["Ga", 0.5, 0.5, 0.4741], ["Ga", 0.6667, 0.8333, 0.4741], ["Ga", 0.5, 0.0, 0.4741], ["Ga", 0.6667, 0.3333, 0.4741], ["Ga", 0.8333, 0.6667, 0.4741], ["Ga", 0.8333, 0.1667, 0.4741], ["N", 0.1667, 0.6667, 0.4608], ["N", 0.3333, 1.0, 0.4608], ["N", 0.1667, 0.1667, 0.4608], ["N", 0.3333, 0.5, 0.4608], ["N", 0.5, 0.8333, 0.4608], ["N", 0.5, 0.3333, 0.4608], ["N", 0.6667, 0.6667, 0.4608], ["N", 0.8333, 1.0, 0.4608], ["N", 0.6667, 0.1667, 0.4608], ["N", 0.8333, 0.5, 0.4608], ["N", 0.0, 0.8333, 0.4608], ["N", 1.0, 0.3333, 0.4608], ["Ga", 0.1667, 0.6667, 0.4202], ["Ga", 0.3333, 1.0, 0.4202], ["Ga", 0.1667, 0.1667, 0.4202], ["Ga", 0.3333, 0.5, 0.4202], ["Ga", 0.5, 0.8333, 0.4202], ["Ga", 0.5, 0.3333, 0.4202], ["Ga", 0.6667, 0.6667, 0.4202], ["Ga", 0.8333, 1.0, 0.4202], ["Ga", 0.6667, 0.1667, 0.4202], ["Ga", 0.8333, 0.5, 0.4202], ["Ga", 0.0, 0.8333, 0.4202], ["Ga", 1.0, 0.3333, 0.4202], ["N", 0.0, 0.5, 0.407], ["N", 0.1667, 0.8333, 0.407], ["N", 0.0, 0.0, 0.407], ["N", 0.1667, 0.3333, 0.407], ["N", 0.3333, 0.6667, 0.407], ["N", 0.3333, 0.1667, 0.407], ["N", 0.5, 0.5, 0.407], ["N", 0.6667, 0.8333, 0.407], ["N", 0.5, 0.0, 0.407], ["N", 0.6667, 0.3333, 0.407], ["N", 0.8333, 0.6667, 0.407], ["N", 0.8333, 0.1667, 0.407], ["Ga", 0.0, 0.5, 0.3664], ["Ga", 0.1667, 0.8333, 0.3664], ["Ga", 0.0, 0.0, 0.3664], ["Ga", 0.1667, 0.3333, 0.3664], ["Ga", 0.3333, 0.6667, 0.3664], ["Ga", 0.3333, 0.1667, 0.3664], ["Ga", 0.5, 0.5, 0.3664], ["Ga", 0.6667, 0.8333, 0.3664], ["Ga", 0.5, 0.0, 0.3664], ["Ga", 0.6667, 0.3333, 0.3664], ["Ga", 0.8333, 0.6667, 0.3664], ["Ga", 0.8333, 0.1667, 0.3664], ["N", 0.1667, 0.6667, 0.3531], ["N", 0.3333, 1.0, 0.3531], ["N", 0.1667, 0.1667, 0.3531], ["N", 0.3333, 0.5, 0.3531], ["N", 0.5, 0.8333, 0.3531], ["N", 0.5, 0.3333, 0.3531], ["N", 0.6667, 0.6667, 0.3531], ["N", 0.8333, 1.0, 0.3531], ["N", 0.6667, 0.1667, 0.3531], ["N", 0.8333, 0.5, 0.3531], ["N", 0.0, 0.8333, 0.3531], ["N", 1.0, 0.3333, 0.3531], ["H", 0.3333, 1.0, 0.332], ["H", 0.1667, 0.1667, 0.332], ["H", 0.3333, 0.5, 0.332], ["H", 0.5, 0.8333, 0.332], ["H", 0.6667, 0.6667, 0.332], ["H", 0.6667, 0.1667, 0.332], ["H", 0.8333, 0.5, 0.332], ["H", 0.0, 0.8333, 0.332], ["H", 1.0, 0.3333, 0.332], ["Ga", 0.0028, 0.5036, 0.9973], ["Ga", 0.1685, 0.8308, 0.9999], ["Ga", 0.0013, 0.0025, 0.0001], ["Ga", 0.1671, 0.3353, 0.0016], ["Ga", 0.3404, 0.6666, 0.998], ["Ga", 0.3347, 0.1654, 0.0001], ["Ga", 0.5006, 0.4996, 0.9993], ["Ga", 0.6691, 0.8392, 0.9996], ["Ga", 0.5013, 0.0013, 0.9993], ["Ga", 0.6685, 0.3358, 0.0003], ["Ga", 0.8352, 0.6701, 0.0084], ["Ga", 0.8316, 0.1669, 0.9967], ["N", 0.1702, 0.6643, 0.0124], ["N", 0.3332, 0.999, 0.0133], ["N", 0.1687, 0.1673, 0.0136], ["N", 0.3365, 0.5011, 0.0138], ["N", 0.5018, 0.835, 0.0133], ["N", 0.5005, 0.3337, 0.0134], ["N", 0.6666, 0.669, 0.0133], ["N", 0.8358, 0.0046, 0.0131], ["N", 0.6693, 0.1696, 0.013], ["N", 0.8375, 0.5033, 0.0135], ["N", 0.0034, 0.8356, 0.0144], ["N", 0.9966, 0.3344, 0.0122], ["Ga", 0.1675, 0.6656, 0.0529], ["Ga", 0.334, 0.0001, 0.0536], ["Ga", 0.1674, 0.1669, 0.0538], ["Ga", 0.3338, 0.5008, 0.0537], ["Ga", 0.4996, 0.8334, 0.0533], ["Ga", 0.4998, 0.3332, 0.0536], ["Ga", 0.6643, 0.667, 0.0545], ["Ga", 0.8336, 0.0015, 0.0533], ["Ga", 0.6674, 0.1664, 0.0532], ["Ga", 0.8344, 0.4982, 0.0545], ["Ga", 0.003, 0.836, 0.0549], ["Ga", 0.9984, 0.3329, 0.0529], ["N", 0.0, 0.5, 0.0671], ["N", 0.1667, 0.8333, 0.0671], ["N", 0.0, 0.0, 0.0671], ["N", 0.1667, 0.3333, 0.0671], ["N", 0.3333, 0.6667, 0.0671], ["N", 0.3333, 0.1667, 0.0671], ["N", 0.5, 0.5, 0.0671], ["N", 0.6667, 0.8333, 0.0671], ["N", 0.5, 0.0, 0.0671], ["N", 0.6667, 0.3333, 0.0671], ["N", 0.8333, 0.6667, 0.0671], ["N", 0.8333, 0.1667, 0.0671], ["Ga", 0.0, 0.5, 0.1077], ["Ga", 0.1667, 0.8333, 0.1077], ["Ga", 0.0, 0.0, 0.1077], ["Ga", 0.1667, 0.3333, 0.1077], ["Ga", 0.3333, 0.6667, 0.1077], ["Ga", 0.3333, 0.1667, 0.1077], ["Ga", 0.5, 0.5, 0.1077], ["Ga", 0.6667, 0.8333, 0.1077], ["Ga", 0.5, 0.0, 0.1077], ["Ga", 0.6667, 0.3333, 0.1077], ["Ga", 0.8333, 0.6667, 0.1077], ["Ga", 0.8333, 0.1667, 0.1077], ["N", 0.1667, 0.6667, 0.121], ["N", 0.3333, 1.0, 0.121], ["N", 0.1667, 0.1667, 0.121], ["N", 0.3333, 0.5, 0.121], ["N", 0.5, 0.8333, 0.121], ["N", 0.5, 0.3333, 0.121], ["N", 0.6667, 0.6667, 0.121], ["N", 0.8333, 1.0, 0.121], ["N", 0.6667, 0.1667, 0.121], ["N", 0.8333, 0.5, 0.121], ["N", 0.0, 0.8333, 0.121], ["N", 1.0, 0.3333, 0.121], ["Ga", 0.1667, 0.6667, 0.1616], ["Ga", 0.3333, 1.0, 0.1616], ["Ga", 0.1667, 0.1667, 0.1616], ["Ga", 0.3333, 0.5, 0.1616], ["Ga", 0.5, 0.8333, 0.1616], ["Ga", 0.5, 0.3333, 0.1616], ["Ga", 0.6667, 0.6667, 0.1616], ["Ga", 0.8333, 1.0, 0.1616], ["Ga", 0.6667, 0.1667, 0.1616], ["Ga", 0.8333, 0.5, 0.1616], ["Ga", 0.0, 0.8333, 0.1616], ["Ga", 1.0, 0.3333, 0.1616], ["N", 0.0, 0.5, 0.1748], ["N", 0.1667, 0.8333, 0.1748], ["N", 0.0, 0.0, 0.1748], ["N", 0.1667, 0.3333, 0.1748], ["N", 0.3333, 0.6667, 0.1748], ["N", 0.3333, 0.1667, 0.1748], ["N", 0.5, 0.5, 0.1748], ["N", 0.6667, 0.8333, 0.1748], ["N", 0.5, 0.0, 0.1748], ["N", 0.6667, 0.3333, 0.1748], ["N", 0.8333, 0.6667, 0.1748], ["N", 0.8333, 0.1667, 0.1748], ["Ga", 0.0, 0.5, 0.2154], ["Ga", 0.1667, 0.8333, 0.2154], ["Ga", 0.0, 0.0, 0.2154], ["Ga", 0.1667, 0.3333, 0.2154], ["Ga", 0.3333, 0.6667, 0.2154], ["Ga", 0.3333, 0.1667, 0.2154], ["Ga", 0.5, 0.5, 0.2154], ["Ga", 0.6667, 0.8333, 0.2154], ["Ga", 0.5, 0.0, 0.2154], ["Ga", 0.6667, 0.3333, 0.2154], ["Ga", 0.8333, 0.6667, 0.2154], ["Ga", 0.8333, 0.1667, 0.2154], ["N", 0.1667, 0.6667, 0.2287], ["N", 0.3333, 1.0, 0.2287], ["N", 0.1667, 0.1667, 0.2287], ["N", 0.3333, 0.5, 0.2287], ["N", 0.5, 0.8333, 0.2287], ["N", 0.5, 0.3333, 0.2287], ["N", 0.6667, 0.6667, 0.2287], ["N", 0.8333, 1.0, 0.2287], ["N", 0.6667, 0.1667, 0.2287], ["N", 0.8333, 0.5, 0.2287], ["N", 0.0, 0.8333, 0.2287], ["N", 1.0, 0.3333, 0.2287], ["H", 0.3333, 1.0, 0.2498], ["H", 0.1667, 0.1667, 0.2498], ["H", 0.3333, 0.5, 0.2498], ["H", 0.5, 0.8333, 0.2498], ["H", 0.6667, 0.6667, 0.2498], ["H", 0.6667, 0.1667, 0.2498], ["H", 0.8333, 0.5, 0.2498], ["H", 0.0, 0.8333, 0.2498], ["H", 1.0, 0.3333, 0.2498], ["O", 0.0061, 0.0032, 0.6191], ["Dy", 0.0707, 0.9447, 0.8217], ["O", 0.3587, 0.4702, 0.6634], ["O", 0.9807, 0.4764, 0.624], ["O", 0.1034, 0.5142, 0.9072], ["O", 0.4037, 0.7216, 0.9029], ["O", 0.6438, 0.3257, 0.6238], ["Dy", 0.0127, 0.3337, 0.9362], ["O", 0.9046, 0.756, 0.8428], ["Dy", 0.1722, 0.4818, 0.6458], ["O", 0.5195, 0.5016, 0.6166], ["O", 0.0053, 0.9843, 0.963], ["Dy", 0.5403, 0.7897, 0.8209], ["O", 0.7156, 0.1872, 0.6764], ["O", 0.6814, 0.8511, 0.9619], ["O", 0.6278, 0.7684, 0.8592], ["O", 0.1073, 0.1506, 0.7258], ["Dy", 0.1617, 0.9792, 0.9362], ["O", 0.7578, 0.496, 0.7927], ["Dy", 0.6733, 0.0194, 0.7673], ["Mg", 0.5148, 0.3649, 0.8864], ["O", 0.7277, 0.9279, 0.801], ["Mg", 0.8522, 0.9077, 0.9374], ["Dy", 0.836, 0.8506, 0.8785], ["O", 0.2804, 0.3857, 0.755], ["Dy", 0.4494, 0.1332, 0.8187], ["Mg", 0.5656, 0.8867, 0.8836], ["O", 0.5249, 0.958, 0.7293], ["Mg", 0.6561, 0.0009, 0.94], ["O", 0.9952, 0.5091, 0.9585], ["O", 0.6778, 0.6657, 0.6747], ["Dy", 0.3618, 0.9848, 0.8805], ["O", 0.2327, 0.1868, 0.6708], ["O", 0.1667, 0.3393, 0.9639], ["O", 0.2018, 0.8507, 0.9066], ["O", 0.0378, 0.454, 0.7502], ["O", 0.1518, 0.7964, 0.618], ["O", 0.8096, 0.9656, 0.6816], ["O", 0.3322, 0.6464, 0.62], ["O", 0.0572, 0.1027, 0.7901], ["Dy", 0.5805, 0.4813, 0.7683], ["Dy", 0.0326, 0.2494, 0.7589], ["Dy", 0.9976, 0.657, 0.6492], ["O", 0.1589, 0.302, 0.908], ["Mg", 0.4026, 0.3934, 0.8252], ["O", 0.4763, 0.9375, 0.8468], ["Dy", 0.3485, 0.9172, 0.7613], ["O", 0.2157, 0.7334, 0.7345], ["Dy", 0.2979, 0.9757, 0.6381], ["O", 0.3555, 0.1765, 0.9044], ["O", 0.5046, 0.5043, 0.9615], ["O", 0.1543, 0.3238, 0.618], ["O", 0.257, 0.057, 0.8482], ["O", 0.6823, 0.8494, 0.621], ["Dy", 0.63, 0.7743, 0.706], ["Dy", 0.2844, 0.3726, 0.7023], ["O", 0.8874, 0.5115, 0.6862], ["O", 0.8277, 0.1664, 0.7369], ["Dy", 0.715, 0.5681, 0.8308], ["Dy", 0.2745, 0.5059, 0.885], ["O", 0.5465, 0.0402, 0.906], ["Dy", 0.8214, 0.3682, 0.7684], ["O", 0.4815, 0.991, 0.6201], ["Mg", 0.7988, 0.3209, 0.641], ["O", 0.3646, 0.6694, 0.9605], ["O", 0.8454, 0.6798, 0.6227], ["O", 0.3323, 0.0782, 0.7343], ["O", 0.2505, 0.9883, 0.7925], ["Dy", 0.1726, 0.0212, 0.6992], ["O", 0.5437, 0.3597, 0.8462], ["Dy", 0.2852, 0.5947, 0.7547], ["O", 0.9731, 0.0412, 0.8477], ["Dy", 0.3488, 0.7966, 0.6966], ["O", 0.2607, 0.366, 0.851], ["O", 0.3646, 0.9997, 0.6817], ["O", 0.8276, 0.1629, 0.9578], ["Mg", 0.8998, 0.0905, 0.8145], ["O", 0.418, 0.7753, 0.7811], ["O", 0.8688, 0.2204, 0.7908], ["Dy", 0.71, 0.519, 0.7023], ["O", 0.3953, 0.6254, 0.7167], ["O", 0.0441, 0.8592, 0.6701], ["O", 0.4472, 0.4833, 0.9044], ["O", 0.6809, 0.3639, 0.963], ["O", 0.4221, 0.2886, 0.7934], ["Dy", 0.5438, 0.1625, 0.709], ["O", 0.0156, 0.9901, 0.9053], ["Dy", 0.8917, 0.1746, 0.6952], ["Dy", 0.1581, 0.1619, 0.8758], ["O", 0.8176, 0.1713, 0.6224], ["O", 0.5212, 0.8172, 0.672], ["O", 0.6656, 0.3611, 0.7392], ["Mg", 0.0535, 0.5322, 0.7068], ["O", 0.7173, 0.9146, 0.9096], ["Dy", 0.2232, 0.7003, 0.9333], ["O", 0.0893, 0.3753, 0.6911], ["O", 0.3396, 0.1638, 0.961], ["O", 0.6703, 0.378, 0.9074], ["O", 0.5524, 0.1019, 0.7833], ["O", 0.3205, 0.1639, 0.6185], ["Dy", 0.5486, 0.6798, 0.9318], ["O", 0.1566, 0.8174, 0.9624], ["O", 0.7829, 0.7078, 0.922], ["O", 0.1692, 0.6492, 0.6737], ["O", 0.5467, 0.5781, 0.808], ["O", 0.5158, 0.0198, 0.962], ["Dy", 0.8615, 0.8541, 0.6476], ["Dy", 0.3274, 0.3358, 0.9389], ["Dy", 0.5109, 0.657, 0.6413], ["O", 0.5175, 0.3355, 0.6901], ["Dy", 0.47, 0.3394, 0.6452], ["O", 0.6646, 0.6346, 0.7349], ["Dy", 0.6471, 0.0049, 0.6456], ["Dy", 0.8096, 0.5303, 0.9344], ["Mg", 0.1548, 0.169, 0.6334], ["Dy", 0.2503, 0.1612, 0.7658], ["Dy", 0.5365, 0.1904, 0.9355]]}, "structure_after_r2scan": {"lattice_angstrom": [[9.567, 5.524, 0.0], [-9.567, 5.524, 0.0], [0.0, 0.0, 48.225]], "sites_fractional": [["Ga", 0.9937, 0.495, 0.5839], ["Ga", 0.1585, 0.8247, 0.5806], ["Ga", 0.9972, 0.9981, 0.5812], ["Ga", 0.1642, 0.333, 0.5805], ["Ga", 0.3291, 0.6629, 0.5818], ["Ga", 0.3304, 0.1666, 0.5794], ["Ga", 0.5, 0.5002, 0.5792], ["Ga", 0.6689, 0.8364, 0.5816], ["Ga", 0.4992, 0.9986, 0.5811], ["Ga", 0.6595, 0.331, 0.5852], ["Ga", 0.8305, 0.6655, 0.5842], ["Ga", 0.8325, 0.1691, 0.5842], ["N", 0.1607, 0.6592, 0.5687], ["N", 0.3292, 0.9961, 0.5689], ["N", 0.1636, 0.1651, 0.5677], ["N", 0.3317, 0.4988, 0.5676], ["N", 0.4981, 0.8307, 0.5688], ["N", 0.4988, 0.3312, 0.568], ["N", 0.669, 0.67, 0.5684], ["N", 0.8325, 0.0038, 0.5688], ["N", 0.6648, 0.168, 0.5695], ["N", 0.8282, 0.4972, 0.5706], ["N", 0.9953, 0.8304, 0.5684], ["N", 0.996, 0.3329, 0.5689], ["Ga", 0.1654, 0.6646, 0.5282], ["Ga", 0.3328, 0.9991, 0.528], ["Ga", 0.1659, 0.1665, 0.5275], ["Ga", 0.333, 0.5, 0.5276], ["Ga", 0.4999, 0.8327, 0.5282], ["Ga", 0.5011, 0.3331, 0.5278], ["Ga", 0.6684, 0.668, 0.5281], ["Ga", 0.8332, 0.0013, 0.5283], ["Ga", 0.6672, 0.1679, 0.5288], ["Ga", 0.8325, 0.4996, 0.5293], ["Ga", 0.9987, 0.8326, 0.5281], ["Ga", 0.9987, 0.3334, 0.5284], ["N", 0.0, 0.5, 0.5147], ["N", 0.1667, 0.8333, 0.5147], ["N", 0.0, 0.0, 0.5147], ["N", 0.1667, 0.3333, 0.5147], ["N", 0.3333, 0.6667, 0.5147], ["N", 0.3333, 0.1667, 0.5147], ["N", 0.5, 0.5, 0.5147], ["N", 0.6667, 0.8333, 0.5147], ["N", 0.5, 0.0, 0.5147], ["N", 0.6667, 0.3333, 0.5147], ["N", 0.8333, 0.6667, 0.5147], ["N", 0.8333, 0.1667, 0.5147], ["Ga", 0.0, 0.5, 0.4741], ["Ga", 0.1667, 0.8333, 0.4741], ["Ga", 0.0, 0.0, 0.4741], ["Ga", 0.1667, 0.3333, 0.4741], ["Ga", 0.3333, 0.6667, 0.4741], ["Ga", 0.3333, 0.1667, 0.4741], ["Ga", 0.5, 0.5, 0.4741], ["Ga", 0.6667, 0.8333, 0.4741], ["Ga", 0.5, 0.0, 0.4741], ["Ga", 0.6667, 0.3333, 0.4741], ["Ga", 0.8333, 0.6667, 0.4741], ["Ga", 0.8333, 0.1667, 0.4741], ["N", 0.1667, 0.6667, 0.4608], ["N", 0.3333, 1.0, 0.4608], ["N", 0.1667, 0.1667, 0.4608], ["N", 0.3333, 0.5, 0.4608], ["N", 0.5, 0.8333, 0.4608], ["N", 0.5, 0.3333, 0.4608], ["N", 0.6667, 0.6667, 0.4608], ["N", 0.8333, 1.0, 0.4608], ["N", 0.6667, 0.1667, 0.4608], ["N", 0.8333, 0.5, 0.4608], ["N", 0.0, 0.8333, 0.4608], ["N", 1.0, 0.3333, 0.4608], ["Ga", 0.1667, 0.6667, 0.4202], ["Ga", 0.3333, 1.0, 0.4202], ["Ga", 0.1667, 0.1667, 0.4202], ["Ga", 0.3333, 0.5, 0.4202], ["Ga", 0.5, 0.8333, 0.4202], ["Ga", 0.5, 0.3333, 0.4202], ["Ga", 0.6667, 0.6667, 0.4202], ["Ga", 0.8333, 1.0, 0.4202], ["Ga", 0.6667, 0.1667, 0.4202], ["Ga", 0.8333, 0.5, 0.4202], ["Ga", 0.0, 0.8333, 0.4202], ["Ga", 1.0, 0.3333, 0.4202], ["N", 0.0, 0.5, 0.407], ["N", 0.1667, 0.8333, 0.407], ["N", 0.0, 0.0, 0.407], ["N", 0.1667, 0.3333, 0.407], ["N", 0.3333, 0.6667, 0.407], ["N", 0.3333, 0.1667, 0.407], ["N", 0.5, 0.5, 0.407], ["N", 0.6667, 0.8333, 0.407], ["N", 0.5, 0.0, 0.407], ["N", 0.6667, 0.3333, 0.407], ["N", 0.8333, 0.6667, 0.407], ["N", 0.8333, 0.1667, 0.407], ["Ga", 0.0, 0.5, 0.3664], ["Ga", 0.1667, 0.8333, 0.3664], ["Ga", 0.0, 0.0, 0.3664], ["Ga", 0.1667, 0.3333, 0.3664], ["Ga", 0.3333, 0.6667, 0.3664], ["Ga", 0.3333, 0.1667, 0.3664], ["Ga", 0.5, 0.5, 0.3664], ["Ga", 0.6667, 0.8333, 0.3664], ["Ga", 0.5, 0.0, 0.3664], ["Ga", 0.6667, 0.3333, 0.3664], ["Ga", 0.8333, 0.6667, 0.3664], ["Ga", 0.8333, 0.1667, 0.3664], ["N", 0.1667, 0.6667, 0.3531], ["N", 0.3333, 1.0, 0.3531], ["N", 0.1667, 0.1667, 0.3531], ["N", 0.3333, 0.5, 0.3531], ["N", 0.5, 0.8333, 0.3531], ["N", 0.5, 0.3333, 0.3531], ["N", 0.6667, 0.6667, 0.3531], ["N", 0.8333, 1.0, 0.3531], ["N", 0.6667, 0.1667, 0.3531], ["N", 0.8333, 0.5, 0.3531], ["N", 0.0, 0.8333, 0.3531], ["N", 1.0, 0.3333, 0.3531], ["H", 0.3333, 1.0, 0.332], ["H", 0.1667, 0.1667, 0.332], ["H", 0.3333, 0.5, 0.332], ["H", 0.5, 0.8333, 0.332], ["H", 0.6667, 0.6667, 0.332], ["H", 0.6667, 0.1667, 0.332], ["H", 0.8333, 0.5, 0.332], ["H", 0.0, 0.8333, 0.332], ["H", 1.0, 0.3333, 0.332], ["Ga", 0.0039, 0.5035, 0.9974], ["Ga", 0.1688, 0.8302, 0.9999], ["Ga", 0.0025, 0.0021, 0.9997], ["Ga", 0.1682, 0.3358, 0.0016], ["Ga", 0.3421, 0.667, 0.9983], ["Ga", 0.3358, 0.165, 0.0], ["Ga", 0.5011, 0.4989, 0.9994], ["Ga", 0.6706, 0.8392, 0.9994], ["Ga", 0.5023, 0.0012, 0.9992], ["Ga", 0.6693, 0.3354, 0.0002], ["Ga", 0.8362, 0.6703, 0.0082], ["Ga", 0.8323, 0.1666, 0.9969], ["N", 0.1714, 0.6644, 0.0124], ["N", 0.3342, 0.9987, 0.0131], ["N", 0.1699, 0.1676, 0.0132], ["N", 0.3374, 0.501, 0.0138], ["N", 0.5037, 0.8356, 0.0131], ["N", 0.5016, 0.3332, 0.0133], ["N", 0.6672, 0.6688, 0.0131], ["N", 0.8372, 0.0045, 0.0129], ["N", 0.6702, 0.1694, 0.0129], ["N", 0.8381, 0.503, 0.0133], ["N", 0.0045, 0.8359, 0.0142], ["N", 0.9977, 0.3343, 0.0121], ["Ga", 0.1676, 0.6657, 0.053], ["Ga", 0.3341, 0.0001, 0.0535], ["Ga", 0.1675, 0.167, 0.0536], ["Ga", 0.3338, 0.5008, 0.0537], ["Ga", 0.4998, 0.8336, 0.0533], ["Ga", 0.4998, 0.3331, 0.0536], ["Ga", 0.6642, 0.667, 0.0544], ["Ga", 0.8338, 0.0015, 0.0532], ["Ga", 0.6674, 0.1663, 0.0532], ["Ga", 0.8344, 0.4981, 0.0544], ["Ga", 0.003, 0.8361, 0.0548], ["Ga", 0.9985, 0.3329, 0.0529], ["N", 0.0, 0.5, 0.0671], ["N", 0.1667, 0.8333, 0.0671], ["N", 0.0, 0.0, 0.0671], ["N", 0.1667, 0.3333, 0.0671], ["N", 0.3333, 0.6667, 0.0671], ["N", 0.3333, 0.1667, 0.0671], ["N", 0.5, 0.5, 0.0671], ["N", 0.6667, 0.8333, 0.0671], ["N", 0.5, 0.0, 0.0671], ["N", 0.6667, 0.3333, 0.0671], ["N", 0.8333, 0.6667, 0.0671], ["N", 0.8333, 0.1667, 0.0671], ["Ga", 0.0, 0.5, 0.1077], ["Ga", 0.1667, 0.8333, 0.1077], ["Ga", 0.0, 0.0, 0.1077], ["Ga", 0.1667, 0.3333, 0.1077], ["Ga", 0.3333, 0.6667, 0.1077], ["Ga", 0.3333, 0.1667, 0.1077], ["Ga", 0.5, 0.5, 0.1077], ["Ga", 0.6667, 0.8333, 0.1077], ["Ga", 0.5, 0.0, 0.1077], ["Ga", 0.6667, 0.3333, 0.1077], ["Ga", 0.8333, 0.6667, 0.1077], ["Ga", 0.8333, 0.1667, 0.1077], ["N", 0.1667, 0.6667, 0.121], ["N", 0.3333, 1.0, 0.121], ["N", 0.1667, 0.1667, 0.121], ["N", 0.3333, 0.5, 0.121], ["N", 0.5, 0.8333, 0.121], ["N", 0.5, 0.3333, 0.121], ["N", 0.6667, 0.6667, 0.121], ["N", 0.8333, 1.0, 0.121], ["N", 0.6667, 0.1667, 0.121], ["N", 0.8333, 0.5, 0.121], ["N", 0.0, 0.8333, 0.121], ["N", 1.0, 0.3333, 0.121], ["Ga", 0.1667, 0.6667, 0.1616], ["Ga", 0.3333, 1.0, 0.1616], ["Ga", 0.1667, 0.1667, 0.1616], ["Ga", 0.3333, 0.5, 0.1616], ["Ga", 0.5, 0.8333, 0.1616], ["Ga", 0.5, 0.3333, 0.1616], ["Ga", 0.6667, 0.6667, 0.1616], ["Ga", 0.8333, 1.0, 0.1616], ["Ga", 0.6667, 0.1667, 0.1616], ["Ga", 0.8333, 0.5, 0.1616], ["Ga", 0.0, 0.8333, 0.1616], ["Ga", 1.0, 0.3333, 0.1616], ["N", 0.0, 0.5, 0.1748], ["N", 0.1667, 0.8333, 0.1748], ["N", 0.0, 0.0, 0.1748], ["N", 0.1667, 0.3333, 0.1748], ["N", 0.3333, 0.6667, 0.1748], ["N", 0.3333, 0.1667, 0.1748], ["N", 0.5, 0.5, 0.1748], ["N", 0.6667, 0.8333, 0.1748], ["N", 0.5, 0.0, 0.1748], ["N", 0.6667, 0.3333, 0.1748], ["N", 0.8333, 0.6667, 0.1748], ["N", 0.8333, 0.1667, 0.1748], ["Ga", 0.0, 0.5, 0.2154], ["Ga", 0.1667, 0.8333, 0.2154], ["Ga", 0.0, 0.0, 0.2154], ["Ga", 0.1667, 0.3333, 0.2154], ["Ga", 0.3333, 0.6667, 0.2154], ["Ga", 0.3333, 0.1667, 0.2154], ["Ga", 0.5, 0.5, 0.2154], ["Ga", 0.6667, 0.8333, 0.2154], ["Ga", 0.5, 0.0, 0.2154], ["Ga", 0.6667, 0.3333, 0.2154], ["Ga", 0.8333, 0.6667, 0.2154], ["Ga", 0.8333, 0.1667, 0.2154], ["N", 0.1667, 0.6667, 0.2287], ["N", 0.3333, 1.0, 0.2287], ["N", 0.1667, 0.1667, 0.2287], ["N", 0.3333, 0.5, 0.2287], ["N", 0.5, 0.8333, 0.2287], ["N", 0.5, 0.3333, 0.2287], ["N", 0.6667, 0.6667, 0.2287], ["N", 0.8333, 1.0, 0.2287], ["N", 0.6667, 0.1667, 0.2287], ["N", 0.8333, 0.5, 0.2287], ["N", 0.0, 0.8333, 0.2287], ["N", 1.0, 0.3333, 0.2287], ["H", 0.3333, 1.0, 0.2498], ["H", 0.1667, 0.1667, 0.2498], ["H", 0.3333, 0.5, 0.2498], ["H", 0.5, 0.8333, 0.2498], ["H", 0.6667, 0.6667, 0.2498], ["H", 0.6667, 0.1667, 0.2498], ["H", 0.8333, 0.5, 0.2498], ["H", 0.0, 0.8333, 0.2498], ["H", 1.0, 0.3333, 0.2498], ["O", 0.0013, 0.0018, 0.6193], ["Dy", 0.07, 0.9475, 0.8214], ["O", 0.3552, 0.4736, 0.6639], ["O", 0.9814, 0.4808, 0.6238], ["O", 0.1017, 0.513, 0.9074], ["O", 0.4045, 0.7143, 0.9043], ["O", 0.6393, 0.3251, 0.624], ["Dy", 0.0126, 0.3323, 0.9366], ["O", 0.9121, 0.7574, 0.8421], ["Dy", 0.1674, 0.4803, 0.646], ["O", 0.5164, 0.506, 0.6166], ["O", 0.0077, 0.9836, 0.9626], ["Dy", 0.5361, 0.7826, 0.8218], ["O", 0.7153, 0.1865, 0.6772], ["O", 0.684, 0.8498, 0.9615], ["O", 0.6382, 0.7243, 0.8551], ["O", 0.0972, 0.1488, 0.7252], ["Dy", 0.1661, 0.9782, 0.9361], ["O", 0.7465, 0.5003, 0.7926], ["Dy", 0.6662, 0.0203, 0.7695], ["Mg", 0.5142, 0.3669, 0.8859], ["O", 0.7233, 0.9336, 0.8038], ["Mg", 0.8539, 0.9019, 0.9371], ["Dy", 0.841, 0.8445, 0.8784], ["O", 0.267, 0.3871, 0.7539], ["Dy", 0.4459, 0.1598, 0.8169], ["Mg", 0.5578, 0.8817, 0.8861], ["O", 0.5188, 0.9649, 0.7303], ["Mg", 0.659, 0.9986, 0.9405], ["O", 0.9965, 0.5074, 0.9586], ["O", 0.6697, 0.6636, 0.6741], ["Dy", 0.3643, 0.9828, 0.8793], ["O", 0.2284, 0.1893, 0.671], ["O", 0.1678, 0.3411, 0.9637], ["O", 0.2128, 0.8529, 0.9067], ["O", 0.0258, 0.4543, 0.7498], ["O", 0.1549, 0.8071, 0.6187], ["O", 0.8013, 0.9646, 0.6801], ["O", 0.3243, 0.6447, 0.6198], ["O", 0.0493, 0.1025, 0.7901], ["Dy", 0.578, 0.4866, 0.7675], ["Dy", 0.0229, 0.2529, 0.7592], ["Dy", 0.0006, 0.6621, 0.6493], ["O", 0.1562, 0.2989, 0.908], ["Mg", 0.394, 0.4041, 0.8242], ["O", 0.4682, 0.8966, 0.851], ["Dy", 0.3476, 0.9259, 0.7615], ["O", 0.2152, 0.7387, 0.7362], ["Dy", 0.3131, 0.9829, 0.6377], ["O", 0.3556, 0.1746, 0.9038], ["O", 0.503, 0.4992, 0.9615], ["O", 0.1571, 0.3246, 0.6182], ["O", 0.2599, 0.0586, 0.8476], ["O", 0.6802, 0.8491, 0.6208], ["Dy", 0.626, 0.7739, 0.7055], ["Dy", 0.2761, 0.3724, 0.7027], ["O", 0.8805, 0.5043, 0.6839], ["O", 0.8201, 0.1547, 0.7376], ["Dy", 0.704, 0.5862, 0.8315], ["Dy", 0.2705, 0.5026, 0.8854], ["O", 0.549, 0.0406, 0.9056], ["Dy", 0.8106, 0.3701, 0.7701], ["O", 0.4898, 0.9915, 0.6196], ["Mg", 0.7976, 0.3263, 0.6419], ["O", 0.3665, 0.6683, 0.9607], ["O", 0.8453, 0.6784, 0.6224], ["O", 0.3297, 0.0846, 0.7341], ["O", 0.25, 0.0009, 0.7918], ["Dy", 0.1692, 0.0222, 0.6987], ["O", 0.5348, 0.3669, 0.8449], ["Dy", 0.2839, 0.6015, 0.7556], ["O", 0.9731, 0.04, 0.8483], ["Dy", 0.3452, 0.7999, 0.6978], ["O", 0.2508, 0.3658, 0.8504], ["O", 0.3602, 0.0015, 0.682], ["O", 0.8276, 0.1621, 0.9578], ["Mg", 0.8993, 0.0947, 0.8156], ["O", 0.4246, 0.7882, 0.7812], ["O", 0.8647, 0.2234, 0.7915], ["Dy", 0.7084, 0.5197, 0.7016], ["O", 0.3922, 0.6309, 0.7175], ["O", 0.0278, 0.8514, 0.6727], ["O", 0.442, 0.478, 0.9045], ["O", 0.6803, 0.3603, 0.9627], ["O", 0.409, 0.2971, 0.7921], ["Dy", 0.543, 0.1663, 0.7095], ["O", 0.0204, 0.9857, 0.9049], ["Dy", 0.889, 0.1709, 0.6963], ["Dy", 0.1595, 0.1605, 0.876], ["O", 0.818, 0.1773, 0.6224], ["O", 0.5146, 0.819, 0.6721], ["O", 0.6654, 0.365, 0.7386], ["Mg", 0.0443, 0.5273, 0.7065], ["O", 0.7161, 0.9058, 0.9083], ["Dy", 0.2229, 0.6968, 0.9338], ["O", 0.0841, 0.3739, 0.691], ["O", 0.3406, 0.1614, 0.9608], ["O", 0.6682, 0.3753, 0.9068], ["O", 0.5564, 0.1198, 0.7838], ["O", 0.3209, 0.1651, 0.6187], ["Dy", 0.5467, 0.674, 0.9324], ["O", 0.1553, 0.8145, 0.9623], ["O", 0.7865, 0.7033, 0.9218], ["O", 0.1674, 0.6503, 0.6745], ["O", 0.5326, 0.5811, 0.8048], ["O", 0.5166, 0.0176, 0.9618], ["Dy", 0.8558, 0.8492, 0.6476], ["Dy", 0.3258, 0.332, 0.939], ["Dy", 0.5037, 0.6598, 0.6414], ["O", 0.5178, 0.3377, 0.6895], ["Dy", 0.4666, 0.3443, 0.6453], ["O", 0.6646, 0.6375, 0.7338], ["Dy", 0.6543, 0.0082, 0.6464], ["Dy", 0.8102, 0.5245, 0.934], ["Mg", 0.1515, 0.1662, 0.6336], ["Dy", 0.2384, 0.1634, 0.7646], ["Dy", 0.535, 0.1876, 0.9352]]}, "definitions": "The barrier for holes is the channel's valence edge less the insulator's, and that for electrons is the insulator's conduction edge less the channel's. By our own rule, the glass's valence edge passes over one filled level for every 20 anions, which in oxides usually puts it 0.2 to 0.7 eV under the highest, and with nitrogen can put it further. Its conduction edge passes over up to as many empty levels that are spread over fewer than ten atoms.", "notes_on_the_results": {"known_limit": "Against 12 measured cases on GaN and SiC, ten of this method's conduction edges were within about 0.8 eV, as often high as low. MgO's was about 3 eV too low, and that of an oxide of Al and Ti 1.5 eV too high. So a change in the barrier for electrons between insulators was no better than predicting none. Where our DFT code holds a lanthanide's 4f shell in the core, it uses pslibrary's PAW files with an added f projector. That projector was set by agreement with VASP, so a repeat in VASP isn't wholly independent. "}, "run_times": ["r²SCAN and HSE06 on the channel's crystal in our DFT code (4 atoms): 11 s on 16 vCPUs (Intel Xeon).", "melt, quench and vibrations of the glass with PET-MAD, 6 runs (96 atoms): 2,315 to 2,962 s each on 4 vCPUs (AMD EPYC).", "r²SCAN relaxation of the glass in our DFT code, 6 runs (96 atoms): 80 to 726 s each on 16 vCPUs (AMD EPYC, Intel Xeon).", "levels of the glass in our DFT code, once with HSE06 and twice with dielectric-dependent PBE0, 6 runs (96 atoms): 178 to 301 s each on 16 vCPUs (AMD EPYC, Intel Xeon).", "melt and quench of the insulator on the channel with PET-MAD, 10 runs (285 atoms): 971 to 2,263 s each on 16 vCPUs (AMD EPYC, Intel Xeon).", "r²SCAN relaxation of the stack in our DFT code, 10 runs (375 atoms): 327 to 1,827 s each on 16 vCPUs (AMD EPYC, Intel Xeon)."]}